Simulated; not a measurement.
{"formula": "CeNi2B2C", "space_group": "I4/mmm", "property": "a calculation that gave no result", "of": {"calculation": "magnetocrystalline anisotropy", "settings": {"functional": "r2SCAN", "self-consistent": false}}, "method": {"name": "magnetocrystalline anisotropy, for the crystal as relaxed in r²SCAN", "program": "dft"}, "notes": ["The remaining notes are on the crystal's structure and ground state.", "r²SCAN leaves the 4f electron of trivalent Ce at the Fermi level, which can make an insulator a metal. A partly filled 4f shell has several states in r²SCAN, and a calculation can end in one that is up to 0.1 eV per atom above the lowest.", "r²SCAN can give a metal moments that are too large, or that the real one lacks, and can choose the wrong order."], "structure": {"cell": {"a": 3.633, "c": 10.104}, "sites": [["Ce", "2a", 0, 0, 0], ["Ni", "4d", 0, 0.5, 0.25], ["B", "4e", 0, 0, 0.3518], ["C", "2b", 0, 0, 0.5]], "relaxed_in": "r²SCAN", "starting_structure": "a calculated one from the Materials Project"}, "ground_state": {"method": "r²SCAN", "program": "dft", "energy_above_hull_meV_per_atom": 0, "magnetic_order": "ferromagnetic"}, "notes_on_the_results": {"notes": ["The anisotropy is not settled, since the spins' response to spin–orbit coupling could not be solved."]}, "run_times": {"this_calculation": ["r²SCAN single point with force-theorem magnetic anisotropy, stopped by an error (6 atoms, 576 k-points, spin-polarised): 22 s on 16 vCPUs (AMD EPYC)."]}}